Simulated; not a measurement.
{"material": "amorphous Si₆₈B₂₂Mg₁₀ oxynitride with 67% N", "nominal_atomic_percent": {"B": 9.4, "Mg": 4.27, "N": 38.38, "O": 18.9, "Si": 29.05}, "how_its_cells_were_made": "The learned potential PET-MAD-S 1.6 cooled 6 melts of about 96 atoms (starting temperature 3800 to 4100 K) at 100 to 110 K/ps, with its pressure corrected to DFT's, to 45% of their starting temperature, and then to 300 K in a few ps. VASP, in r²SCAN+rVV10 without spin, then relaxed each glass's atoms and volume at 0 K. Springs kept the hot anions from pairing. So fast a quench leaves more disorder than a real glass has, and the composition may really crystallise or unmix.", "caution": "Some of these results are doubtful; see the notes after them.", "cells": 6, "density": {"method": "The volume that VASP's r²SCAN+rVV10 gave after the learned potential's quench.", "known_error": "It was 4% from the measured density (root mean square) in 45 oxide glasses and dense films.", "g_per_cm3": 2.73}, "thermal_conductivity": {"method": "Calculated by the harmonic theory of Allen and Feldman, in r²SCAN+rVV10 without spin, by our plane-wave PAW DFT code. That relaxed each cell's atoms again at its volume, to 0.003 eV/Å, and found its force constants by perturbation theory, at 500 eV and Γ. They were interpolated to 4×4×4 wavevectors, with the long-ranged forces of the Born charges. A mode's diffusivity sums its couplings to the others by the heat flux, and we gave that sum's delta function a Gaussian's standard deviation of 1.8 to 1.9 meV, which is four spacings of the lower half of the modes. The modes have Bose–Einstein statistics, and the structure is frozen at every temperature. Anharmonicity, the long free paths of sound waves, any electrons' heat and a film's interfaces are left out.", "known_error": "It usually reads low, and it failed its check on films. For about 55 bulk oxide glasses at room temperature, it gave a median 0.8 of the measured value, and 0.65 to 1.1 for eight in ten. About a quarter of those were measured as diffusivities, which we multiplied by our own heat capacities. For 19 oxide and nitride films the median was 0.8 too, but that range was 0.5 to 1.6, and it predicted the changes between one laboratory's films no better than assuming none. In–Zn and In–Ga–Zn oxides read 0.45 to 0.75, and no oxide of Hf or Zr could be checked. Other temperatures are nearly unchecked, and the cold values can be much lower still, as Si₃N₄'s was at 100 K.", "numerical_tests": "In tests on three to fourteen oxide cells each, other k-points, a higher cutoff or HSE06 moved the value at 300 K by under 2%. Twice the atoms moved Al₂O₃'s by 2%, and SiO₂'s by −1 ± 8%. VASP's force constants, with our own sum, agreed within 3% in two cells.", "cautions": ["Some of these results are doubtful; see the notes after them."], "at_300_k_w_per_m_k": 1.13, "its_standard_error_over_the_cells": 0.02, "by_cell_at_300_k_w_per_m_k": {"1": 1.15, "2": 1.21, "3": 1.1, "4": 1.11, "5": 1.1, "6": 1.14}, "thermal_diffusivity_at_300_k_mm2_per_s": 0.561, "by_temperature_w_per_m_k": {"100 K": 0.442, "150 K": 0.692, "200 K": 0.883, "250 K": 1.03, "300 K": 1.13, "400 K": 1.28, "500 K": 1.37, "600 K": 1.43}, "notes_on_the_results": {"cautions": ["In cells 2, 3 and 5, halving or doubling the Gaussian changes the value at 100 K by 11 to 13%."]}}, "minimum_thermal_conductivity": {"method": "Cahill and Pohl's formula, for comparison, with the speeds of sound from Voigt's averages of VASP's r²SCAN+rVV10 elastic constants. For those a learned potential proposed how the ions follow a strain.", "known_error": "For about 75 oxides and nitrides, the value at 300 K was a median 1.0 times the measured one, and 0.7 to 1.6 for eight in ten. Such cells' Young's moduli average about a fifth under the measured ones, so the speeds are probably a tenth low.", "longitudinal_and_transverse_speeds_km_per_s": [8.65, 5.03], "at_300_k_w_per_m_k": 1.5, "at_high_temperature_w_per_m_k": 2.1}, "thermodynamics": {"method": "Our harmonic sums over the same r²SCAN+rVV10 modes of our DFT code, at constant volume.", "known_error": "They weren't checked against measurements. They leave out anharmonicity, expansion, the glass transition and the configurational entropy.", "heat_capacity_j_per_g_k": {"100 K": 0.201, "150 K": 0.36, "200 K": 0.505, "250 K": 0.632, "300 K": 0.741, "400 K": 0.907, "500 K": 1.02, "600 K": 1.1}, "vibrational_entropy_at_300_k_j_per_k_and_mole_of_atoms": 10.9, "zero_point_energy_mev_per_atom": 113.0}, "vibrations": {"method": "Our sums over the same harmonic r²SCAN+rVV10 modes and Allen–Feldman diffusivities of our DFT code, with the cells pooled. A participation ratio is 1 where all atoms share a mode's energy equally.", "known_error": "They weren't checked against measurements. In four cells of various glasses, VASP's wavenumbers agreed within about 5 cm⁻¹ (root mean square). So small a cell describes the lowest band poorly, and overstates a localised mode's participation ratio.", "columns": ["per cent of the modes", "their mean diffusivity in mm²/s", "per cent of the conductivity at 300 K", "their mean participation ratio at Γ", "per cent of the infrared intensity at Γ, by the Born charges of every cell"], "by_wavenumber_per_cm": {"0 to 100": [1.7, 1.532, 8.5, 0.17, 0.2], "100 to 200": [8.8, 0.822, 22.3, 0.39, 0.7], "200 to 300": [11.6, 0.674, 22.4, 0.42, 1.5], "300 to 400": [12.4, 0.606, 19.2, 0.48, 2.8], "400 to 500": [11.1, 0.478, 11.8, 0.48, 4.9], "500 to 600": [8.3, 0.376, 5.9, 0.41, 5.9], "600 to 700": [8.3, 0.3, 3.8, 0.34, 5.9], "700 to 800": [7.7, 0.23, 2.2, 0.29, 10.3], "800 to 900": [7.6, 0.208, 1.5, 0.25, 15.7], "900 to 1000": [7.4, 0.202, 1.1, 0.2, 16.7], "1000 to 1100": [6.3, 0.237, 0.8, 0.18, 14.8], "1100 to 1200": [4.1, 0.226, 0.4, 0.13, 6.5], "1200 to 1300": [1.9, 0.133, 0.1, 0.07, 4.4], "1300 to 1400": [1.3, 0.093, 0.0, 0.05, 4.9], "1400 to 1500": [0.9, 0.085, 0.0, 0.04, 2.3], "1500 to 1600": [0.2, 0.056, 0.0, 0.02, 0.6], "1600 to 1700": [0.1, 0.021, 0.0, 0.02, 0.3], "1800 to 1900": [0.1, 0.036, 0.0, 0.02, 0.6], "1900 to 2000": [0.1, 0.046, 0.0, 0.02, 0.8]}}, "dielectric_response": {"method": "Perturbation theory in r²SCAN+rVV10 by our DFT code, on a shifted 2×2×2 mesh, with the ions' part from the harmonic modes at Γ. One soft mode can dominate that part in a cell, so these are medians over every cell.", "known_error": "These weren't themselves checked against measurements. In 356 oxide cells both constants were a median 2% above those of a method in VASP, whose static constant erred by about 25% against measured oxides. That one was 1.6 to 1.8 times too high for five of nine films with much La or Zr, and only 0.4 to 0.6 of the four highest measured constants, those of Nb₂O₅, SrTa₂O₆, LaLuO₃ and a bismuth borate.", "electronic_dielectric_constant": 3.4, "static_dielectric_constant": 7.39, "mean_born_charges_e": {"B": 2.08, "Mg": 2.09, "N": -2.23, "O": -1.91, "Si": 3.22}}, "notes_on_the_results": {"caution": ["In these cells, as last relaxed in r²SCAN+rVV10 by our DFT code, boron has only two neighbours within 2 Å at 4 of 54 sites. The learned potential's fast quench often leaves such atoms, which a real glass needn't have. In r²SCAN+rVV10, cells with them typically have a harmonic mode at 1,800 to 2,100 cm⁻¹, which cells without them lack."]}, "run_times": ["r²SCAN+rVV10 relaxation, perturbation theory with a field and Allen–Feldman sums in our DFT code, 6 runs (96 to 98 atoms): 313 to 385 s each on 16 vCPUs (AMD EPYC)."]}